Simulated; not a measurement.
{"formula": "Ca4NF5", "space_group": "Immm", "property": "lattice thermal conductivity", "of": {"temperature_K": 600}, "method": {"name": "the phonons' Boltzmann equation with three-phonon, four-phonon and isotope scattering, and wave-like tunnelling between branches, on forces from r²SCAN", "program": "The DFT code, phono3py 4.13 and FourPhonon 1.3, with our own scripts for the force constants", "known_error": "In our test of r²SCAN near 300 K on 7 crystals with such strongly damped phonons, it was typically a factor of 1.4 from the measured value, and mostly too low."}, "notes": ["The crystal is taken as perfectly ordered, and any mixing of its elements on one kind of site, as in a solid solution, would usually lower the conductivity, and greatly if their masses differ widely.", "The conductivity is a mean over directions, for the perfect lattice as it is at 0 K, whether or not that survives to this temperature.", "The force constants were fitted to the forces in 128 randomly displaced supercells, with Born charges found by perturbation theory with r²SCAN.", "The strongest bonds set the cubic forces' share, which says little of a loosely held atom.", "The carriers' medians are weighted by the heat that each mode carries, and that of the free path needn't be the product of the other two. These medians follow whichever modes still carry the heat, so more scattering can raise them.", "Branches are counted from the lowest at each wavevector.", "The phonons' mesh has 810 wavevectors, and a listed mode's share of the heat is that of all its equivalent wavevectors together. The modes nearest Γ also stand for the longer waves that the mesh misses, so their shares, and those of the lowest frequencies, depend on the mesh. The four-phonon rates are sampled at random, so the lifetime and share of a mode that is scattered mostly that way can be far off.", "Tunnelling between branches is in the conductivity, and is left out of the shares of the heat and of the medians.", "An element's sites are numbered in the order in which the structure lists them.", "Wavevectors q are in the reciprocal axes of the conventional cell.", "The remaining notes are on the crystal's structure and ground state.", "The gap of a halide in r²SCAN is typically 25 to 35% too narrow, by our tests."], "caution": "Some of these results are doubtful; see the notes after them.", "structure": {"cell": {"a": 3.558, "b": 6.419, "c": 13.061}, "sites": [["Ca", "4g", 0, 0.254, 0], ["Ca", "4i", 0, 0, 0.3105], ["N", "2c", 0.5, 0.5, 0], ["F", "2b", 0, 0.5, 0.5], ["F", "8l", 0, 0.2644, 0.175]], "relaxed_in": "r²SCAN", "starting_structure": "a calculated one from the Alexandria database"}, "values": {"conductivity_W_per_m_K": 2.4, "conductivity_by_axis_W_per_m_K": {"a": 3.5, "b": 2.0, "c": 1.8}, "isotopically_pure_conductivity_W_per_m_K": 2.4, "conductivity_in_100_nm_grains_W_per_m_K": 2.2, "conductivity_by_axis_within_one_100_nm_grain_W_per_m_K": {"a": 3.1, "b": 1.9, "c": 1.6}, "frequency_below_which_heat_is_carried_in_100_nm_grains_cm-1": {"50%": 110, "90%": 319}, "percent_of_heat_by_the_lowest_three_branches_in_100_nm_grains": 53, "lattice_thermal_diffusivity_mm2_per_s": 0.9, "isochoric_heat_capacity_MJ_per_m3_K": 2.68, "heat_carriers": {"median_free_path_nm": 3.8, "median_speed_km_per_s": 3.1, "median_lifetime_ps": 1.3, "percent_of_heat_capacity_that_carries_half_the_heat": 2.2}, "frequency_below_which_heat_is_carried_cm-1": {"50%": 96, "90%": 302}, "percent_of_heat_by_frequency_cm-1": {"0 to 50": 23, "50 to 100": 29, "100 to 150": 16, "150 to 200": 12, "200 to 250": 6, "250 to 300": 4, "300 to 350": 3, "350 to 400": 1, "400 to 450": 2, "over 450": 3}, "percent_of_heat_by_branch": {"1": 16, "2": 26, "3": 17, "4": 5, "5": 4, "6": 3, "7 to 30": 29}, "modes_that_carry_the_most_heat": [{"branch": 2, "at": "q = (1/15, 0, 0)", "equivalent_wavevectors": 2, "frequency_cm-1": 25, "speed_km_per_s": 4.0, "lifetime_ps": 41, "percent_of_heat": 4.1}, {"branch": 2, "at": "q = (0, 0, 1/3)", "equivalent_wavevectors": 2, "frequency_cm-1": 34, "speed_km_per_s": 3.9, "lifetime_ps": 25, "percent_of_heat": 3.5}, {"branch": 3, "at": "q = (1/15, 0, 0)", "equivalent_wavevectors": 2, "frequency_cm-1": 45, "speed_km_per_s": 6.9, "lifetime_ps": 10, "percent_of_heat": 3.0}, {"branch": 2, "at": "q = (1/15, 1/9, 0)", "equivalent_wavevectors": 4, "frequency_cm-1": 35, "speed_km_per_s": 3.9, "lifetime_ps": 12, "percent_of_heat": 2.1}, {"branch": 3, "at": "q = (1/15, 0, 1/3)", "equivalent_wavevectors": 4, "frequency_cm-1": 72, "speed_km_per_s": 6.3, "lifetime_ps": 3.1, "percent_of_heat": 1.7}, {"branch": 1, "at": "q = (1/15, 1/9, 0)", "equivalent_wavevectors": 4, "frequency_cm-1": 30, "speed_km_per_s": 3.6, "lifetime_ps": 11, "percent_of_heat": 1.6}, {"branch": 3, "at": "q = (1/15, 1/9, 1/3)", "equivalent_wavevectors": 8, "frequency_cm-1": 76, "speed_km_per_s": 5.9, "lifetime_ps": 2.0, "percent_of_heat": 1.6}, {"branch": 1, "at": "q = (1/15, 1/9, 1/3)", "equivalent_wavevectors": 8, "frequency_cm-1": 44, "speed_km_per_s": 3.7, "lifetime_ps": 4.0, "percent_of_heat": 1.3}], "heat_capacity_weighted_anharmonic_linewidth_percent_of_frequency": 6.7, "that_linewidth_without_four_phonon_scattering_percent": 4.2, "cubic_forces_at_classical_thermal_displacements_percent_of_harmonic": 27, "four_phonon_percent_of_heat_carrying_phonons_scattering": 20, "tunnelling_percent_of_conductivity": 26}, "ground_state": {"method": "r²SCAN", "program": "dft", "energy_above_hull_meV_per_atom": 39, "magnetic_order": "none"}, "notes_on_the_results": {"notes": ["The conductivity would be 24% higher without four-phonon scattering, and 1% lower in the relaxation-time approximation.", "Our own correction for the longest sound waves, which phono3py's mesh samples poorly, gives 8% of the conductivity.", "The grains' walls are taken to scatter every phonon. The conductivity in grains includes 0.63 W/(m K) of tunnelling, which was calculated again with the walls' scattering added to the modes' widths. The values by axis within one grain include tunnelling.", "Tunnelling isn't calculated again for the mean values without four-phonon scattering and with one isotope of each element, but is held at 0.63 W/(m K).", "By the fitted force constants, the lowest optical mode at Γ is 104 cm⁻¹, with 65% of its kinetic energy on F (65% on F2) and 35% on Ca (18% on Ca2 and 17% on Ca1); and the lowest mode of the waves that double the cell, at the zone-boundary point q = (0, 0, 1), is 49 cm⁻¹, moving the atoms mostly along b, with 55% of its kinetic energy on Ca (44% on Ca2 and 11% on Ca1) and 45% on F (45% on F2). A mode can be low because its atoms are heavy, so these shares needn't show which atom is held most loosely.", "At 600 K its phonons are strongly damped. Heat then also shifts their frequencies, which is left out, and can change the value by a third or more.", "A separate calculation of its harmonic spectrum, by frozen waves, found no imaginary mode at its own wavevectors."]}, "run_times": {"this_property": ["Drawing of randomly displaced supercells: 1 s on 4 vCPUs (AMD EPYC).", "r²SCAN single point, 106 runs: from 9 s (40 atoms, 4 k-points) to 24 s (40 atoms, 2×2×2 k-mesh) on 4 vCPUs, summing to 28 min.", "r²SCAN single point, 26 runs (50 atoms): from 9 s (2×2×2 k-mesh) to 14 s (9 k-points) on 16 vCPUs (AMD EPYC), summing to 4.6 min.", "r²SCAN DFPT permittivity and Born charges with their ground state (10 atoms, 120 k-points, further k-points of its own for the field's response): 14 s on 16 vCPUs (AMD EPYC).", "phono3py and FourPhonon, phonon Boltzmann transport with three-phonon scattering and randomly sampled four-phonon processes, after a fit of force constants to given forces (10 atoms, 810 three-phonon q-points): 5.4 min on 16 vCPUs (AMD EPYC).", "Together these used 4.6 vCPU-hours."]}}